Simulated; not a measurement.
{"formula": "C14H12O5", "space_group": "P-1", "property": "band gap under pressure", "method": {"name": "r²SCAN+rVV10, from cells of slightly less and more volume with the shape and atoms relaxed, at 0 K", "program": "dft", "known_error": "In our tests of r²SCAN on nine mostly stiff crystals without moments, the gap's dE/d ln V was on average 1.0 eV from the measured one and its dE/dP 7 meV per GPa, though a soft crystal's error per GPa can be many times that."}, "notes": ["Its molecules, chains or layers are only weakly bound to one another, so the modulus, and any slope per GPa, is rough.", "The remaining notes are on the crystal's structure and ground state.", "In a crystal of molecules, the gap in r²SCAN+rVV10 was typically 35 to 45% narrower than by G₀W₀ in our tests."], "caution": "Some of these results are doubtful; see the notes after them.", "structure": {"cell": {"a": 8.105, "b": 8.142, "c": 9.18, "alpha": 88.22, "beta": 97.92, "gamma": 110.49}, "sites": [["C", "2i", 0.0205, 0.1816, 0.1738], ["C", "2i", 0.0262, 0.818, 0.6744], ["C", "2i", 0.0328, 0.3056, 0.5758], ["C", "2i", 0.0786, 0.3065, 0.4339], ["C", "2i", 0.1002, 0.4441, 0.83], ["C", "2i", 0.1236, 0.8247, 0.3914], ["C", "2i", 0.1473, 0.4403, 0.6794], ["C", "2i", 0.1795, 0.9447, 0.6347], ["C", "2i", 0.2104, 0.2141, 0.155], ["C", "2i", 0.2298, 0.9491, 0.4956], ["C", "2i", 0.2946, 0.562, 0.6365], ["C", "2i", 0.3386, 0.5643, 0.4905], ["C", "2i", 0.4421, 0.0903, 0.7918], ["C", "2i", 0.471, 0.7553, 0.1065], ["H", "2i", 0.0302, 0.5423, 0.1752], ["H", "2i", 0.0887, 0.3209, 0.8858], ["H", "2i", 0.1628, 0.8292, 0.2827], ["H", "2i", 0.2107, 0.1282, 0.0664], ["H", "2i", 0.1976, 0.5536, 0.8949], ["H", "2i", 0.2885, 0.1926, 0.255], ["H", "2i", 0.2721, 0.3506, 0.1238], ["H", "2i", 0.3501, 0.0511, 0.4713], ["H", "2i", 0.3289, 0.7074, 0.1126], ["H", "2i", 0.3823, 0.6688, 0.7087], ["H", "2i", 0.5271, 0.6529, 0.1334], ["H", "2i", 0.5094, 0.2, 1.0056], ["O", "2i", 0.0959, 0.849, 0.9316], ["O", "2i", 0.2233, 0.4338, 0.393], ["O", "2i", 0.2749, 0.08, 0.7339], ["O", "2i", 0.4643, 0.6697, 0.4412], ["O", "2i", 0.4946, 0.0177, 0.2337]], "relaxed_in": "r²SCAN+rVV10", "starting_structure": "a measured one from the Crystallography Open Database"}, "values": {"gap_slope_with_pressure_meV_per_GPa": -70.7, "gap_slope_with_log_volume_eV": 0.85, "least_direct_gap_slope_with_log_volume_eV": 1.05, "hydrostatic_bulk_modulus_GPa": 12.0}, "ground_state": {"method": "r²SCAN+rVV10", "program": "dft", "energy_above_hull_meV_per_atom": 216, "band_gap_eV": 2.81, "magnetic_order": "none"}, "notes_on_the_results": {"notes": ["With 2% less and more volume (steps of 0.02 in ln V), and the shape and atoms relaxed, the pressure changes by +0.26 and −0.22 GPa, which is a bulk modulus of 12.0 GPa. Each 1% of volume changes a by 0.38%, b by 0.24% and c by 0.49%, and the angles too.", "The r²SCAN+rVV10 gap changes by −18 meV when squeezed and by +16 meV when stretched, so dE/d ln V is 0.85 eV and dE/dP is −70.7 meV per GPa.", "The least direct gap changes by −22 meV when squeezed and by +20 meV when stretched, so its dE/d ln V is 1.05 eV and its dE/dP is −87.4 meV per GPa.", "A slope of under 1 eV in the volume is within the method's error, so even its sign is unsure.", "The remaining notes are on the crystal's structure and ground state.", "Its volume ends 9% smaller than in the measured structure from which it began. The calculation leaves out thermal and zero-point expansion."]}, "run_times": {"this_property": ["r²SCAN+rVV10 relaxation in a fixed cell, 9 runs (62 atoms, 72 k-points): from 50 s (1 step) to 3.6 min (11 steps) on 16 vCPUs (Intel Xeon), summing to 20 min.", "r²SCAN+rVV10 single point with band energies, 3 runs (62 atoms, 3×3×3 k-mesh, bands at 53 k-points): 22 to 40 s each on 16 vCPUs (Intel Xeon), summing to 1.7 min.", "Together these used 5.8 vCPU-hours."]}}